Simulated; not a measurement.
{"formula": "SrCdGe", "space_group": "Pnma", "property": "relaxed structure and formation energy", "method": {"name": "r²SCAN", "program": "dft", "known_error": "On alloys and other crystals with few anions or none in our tests, it missed measured formation enthalpies by 0.05 eV per atom and volumes by 1.5% on average. Its competing phases and elements may have used one too. Put on one zero, their energies agreed within 0.13 meV per atom in nine of ten, but about one magnetic run in fifty ended in another state."}, "notes": ["A learned potential took the relaxation's first steps, and DFT finished it. No distortion of lower symmetry was looked for, except any that an order of spins or orbitals brings, so the crystal may be unstable against one.", "The hull is built from a list of measured and predicted phases of these elements, in the same method. Most of those were relaxed by a learned potential and then loosely by DFT, which in a few left the potential's cell as it was.", "The states at the Fermi level are averaged over about 0.1 eV."], "values": {"formation_energy_eV_per_atom": -0.564, "energy_above_hull_meV_per_atom": 0, "cohesive_energy_eV_per_atom": 2.81, "band_gap_eV": 0.0, "states_at_fermi_level_per_eV_per_atom": 0.09, "unenhanced_sommerfeld_coefficient_mJ_per_K2_per_mol_of_atoms": 0.21, "density_g_per_cm3": 5.89, "volume_Å3_per_atom": 25.62, "magnetic_order": "none", "dimensions_of_bonding": 3, "is_polar": false, "nearest_neighbours_Å": {"Cd–Ge": 2.8, "Sr–Ge": 3.27}, "neighbours": {"Sr": "5 Ge (1 at 3.27, 2 at 3.32 and 2 at 3.34 Å), 6 Cd at 3.34 to 3.63 Å and 4 Sr (2 at 3.98 and 2 at 4.05 Å) [1 more Ge at 3.93 Å]", "Cd": "4 Ge (2 at 2.80, 1 at 2.89 and 1 at 2.98 Å), 6 Sr at 3.34 to 3.63 Å and 2 Cd at 3.61 Å", "Ge": "4 Cd (2 at 2.80, 1 at 2.89 and 1 at 2.98 Å) and 5 Sr (1 at 3.27, 2 at 3.32 and 2 at 3.34 Å) [1 more Sr at 3.93 Å]"}, "lowest_mixture_of_other_formulas": [{"formula": "SrCd3Ge", "space_group": "I4mm", "share_of_atoms": 0.556, "formation_energy_eV_per_atom": -0.373, "structure_is_from": "our own calculations"}, {"formula": "SrGe", "space_group": "Cmcm", "share_of_atoms": 0.444, "formation_energy_eV_per_atom": -0.721, "structure_is_from": "the Materials Project"}], "energy_above_that_mixture_meV_per_atom": -36}, "structure": {"cell": {"a": 7.851, "b": 4.645, "c": 8.429}, "sites": [["Sr", "4c", 0.0114, 0.25, 0.1918], ["Cd", "4c", 0.1582, 0.25, 0.5711], ["Ge", "4c", 0.2801, 0.25, 0.8948]], "relaxed_in": "r²SCAN", "before_relaxation": {"source": "a calculated one from the Materials Project", "space_group": "Pnma", "cell": {"a": 7.841, "b": 4.635, "c": 8.485}, "sites": [["Sr", "4c", 0.0122, 0.25, 0.1896], ["Cd", "4c", 0.1552, 0.25, 0.5688], ["Ge", "4c", 0.2787, 0.25, 0.8927]]}}, "notes_on_the_results": {"notes": ["The formation energy is relative to fcc Sr (ferromagnetic in r²SCAN, unlike the real metal; the moments lower it by about 8 meV per atom), hcp Cd and diamond Ge.", "Another structure of this formula, one built by analogy with a form of BaCdGe, in space group P6_3/mmc, lies 5 meV per atom below the crystal, which counts as a tie, and its volume is about 6% larger.", "The relaxed crystal is itself among the listed phases, one from the Materials Project, and the Materials Project or the COD lists a sample in its space group.", "No lower state came from starting with parallel spins.", "It has no gap, as the valence and conduction bands overlap, by at least 0.26 eV."]}, "run_times": {"relaxation_and_ground_state": ["r²SCAN single point, 4 runs (12 atoms): from 14 s (108 k-points, light settings) to 26 s (108 k-points, spin-polarised, light settings) on 4 vCPUs (AMD EPYC), summing to 89 s.", "r²SCAN single point (12 atoms, 300 k-points): 13 s on 16 vCPUs (AMD EPYC).", "r²SCAN relaxation (12 atoms, 128 k-points, 5 steps): 12 s on 16 vCPUs (AMD EPYC).", "r²SCAN single point with band energies, 2 runs (12 atoms, 160 k-points): 15 s (bands at 156 k-points) and 20 s (bands at 442 k-points) on 16 vCPUs (AMD EPYC).", "r²SCAN single point with band energies, 2 runs (12 atoms, 160 k-points): 22 s (bands at 8 k-points) and 26 s (bands at 15 k-points) on 4 vCPUs (AMD EPYC).", "Together these used 25 vCPU-minutes."]}}